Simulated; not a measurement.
{"formula": "Pb2In2Si2O9", "space_group": "Pna2_1", "property": "refractive index and optical absorption", "method": {"name": "r²SCAN by independent particles, moved to HSE06's gap, without excitons, local fields, phonons or spin–orbit coupling", "program": "dft", "known_error": "In our tests on 54 crystals with direct gaps over 1.2 eV, it missed the refractive index measured below the gap by 3% on average, while Abbe numbers were about a quarter too high, and absorption near the edge was often only half the measured."}, "notes": ["If p, d or f levels of Pb form a band edge, spin–orbit coupling mixes them, which can brighten a weak or forbidden transition, though not one that parity forbids.", "The onsets share the error of HSE06's gap. In our tests on 56 compounds of Tl, Pb or Bi, HSE06 without spin–orbit coupling missed the measured gap by 0.5 eV on average, and was usually too wide.", "The remaining notes are on the crystal's structure and ground state.", "The gap in r²SCAN is typically 20 to 30% too narrow, by our tests.", "With spin–orbit coupling a gap in r²SCAN is usually too narrow, so it needn't be nearer the real one than the gap without."], "caution": "Some of these results are doubtful; see the notes after them.", "values": {"refractive_index_at_long_wavelengths": 1.92, "electronic_permittivity": 3.69, "refractive_index_at_589_nm": 1.96, "refractive_index_at_589_nm_by_polarisation": {"along a": 1.98, "along b": 1.97, "along c": 1.95}, "birefringence_at_long_wavelengths": 0.027, "birefringence_at_589_nm": 0.028, "abbe_number": 31, "onset_of_direct_absorption_at_1_per_μm_eV": 4.89, "onset_above_band_gap_eV": 0.35, "onset_of_direct_absorption_at_10_per_μm_eV": 5.2, "direct_absorption_at_589_nm_per_μm": 0, "efficiency_of_an_ideal_solar_cell_0.5_μm_thick_by_direct_absorption_percent": 0.0}, "structure": {"cell": {"a": 10.55, "b": 11.437, "c": 7.131}, "sites": [["Pb", "4a", 0.047, 0.0653, 0], ["Pb", "4a", 0.049, 0.5494, 0.5045], ["In", "4a", 0.0007, 0.7511, 0.9361], ["In", "4a", 0.2494, 0.089, 0.4531], ["Si", "4a", 0.2447, 0.3295, 0.1425], ["Si", "4a", 0.2486, 0.3399, 0.7157], ["O", "4a", 0.0668, 0.0955, 0.5606], ["O", "4a", 0.0681, 0.5889, 0.8374], ["O", "4a", 0.1067, 0.8431, 0.7051], ["O", "4a", 0.1092, 0.3647, 0.6243], ["O", "4a", 0.1733, 0.7438, 0.0959], ["O", "4a", 0.1691, 0.2296, 0.261], ["O", "4a", 0.1725, 0.456, 0.1436], ["O", "4a", 0.1769, 0.9646, 0.2386], ["O", "4a", 0.2355, 0.2818, 0.9251]], "relaxed_in": "r²SCAN", "starting_structure": "a measured one from the Crystallography Open Database"}, "ground_state": {"method": "r²SCAN", "program": "dft", "energy_above_hull_meV_per_atom": 0, "magnetic_order": "none"}, "notes_on_the_results": {"notes": ["Every transition is moved up by 0.75 eV, which makes the least direct gap 4.54 eV, as in HSE06. That is also its band gap.", "The transition across r²SCAN's least direct gap, at Γ, is weak: its Kane energy 2|p|²/m is 0.01 eV, as a mean over polarisations (0.00 along a, 0.00 along b and 0.04 along c). That is summed over the 2 transitions within about 0.03 eV of the lowest. The first transition at that point whose mean Kane energy is 1 eV or more lies 0.48 eV higher.", "Direct absorption that is under 1 per μm, but can still matter in a thick piece, begins at the least direct gap of 4.54 eV.", "The polarisations' onsets lie close together: their spread, from where one reaches 1 per μm to where all do, is 0.06 eV.", "Up to 12 eV, the mean ε₂, smoothed by 0.1 eV, has a peak of 4.7 at 6.7 eV.", "Spin–orbit coupling, which is left out, narrows the least direct gap by 0.20 eV, and may move the onsets by as much.", "The remaining notes are on the crystal's structure and ground state.", "The ground state's band edges weren't searched for again with spin–orbit coupling, so its gap with that may be too wide."]}, "run_times": {"this_property": ["HSE06 single point with band energies (60 atoms, 8 k-points, bands at 4 k-points): 60 s on 32 vCPUs (AMD EPYC).", "r²SCAN single point with independent-particle optics (60 atoms, 24 k-points, 12-point k-mesh for the optics, 414 bands, k·p interpolation between the k-points): 1.9 min on 16 vCPUs (AMD EPYC).", "r²SCAN single point with independent-particle optics (60 atoms, 24 k-points, 1 k-point for the optics, 104 empty bands): 68 s on 16 vCPUs (AMD EPYC).", "Together these used 80 vCPU-minutes."]}}